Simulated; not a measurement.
{"formula": "Mg3FeAl9Si5", "space_group": "P-62m", "property": "surface energy and work function", "of": {"face": "(0 0 0 1)", "terminations": ["2 Si, with 3 Al at 0.13 Å beneath it as cut", "Mg3Si, with 2 Si at 2.05 Å beneath it as cut"]}, "method": {"name": "r²SCAN on a slab", "program": "dft", "known_error": "In our r²SCAN tests, work functions were 0.2 eV too low on average and up to 0.7 (37 faces of 16 crystals), and five elements' mean surface energies within 21% of measurement; compounds' are untested."}, "notes": ["The surface stress is rough: in our test on one face of a metal, it went from 0.8 to 1.9 N/m with the mesh and the thickness.", "The cut breaks 16.0 Mg–Si (2.85 Å), 8.0 Al–Si (2.73 Å) and 8.0 Mg–Al (3.10 Å) bonds per nm², besides 16.0 Mg–Al (3.24 Å) contacts, for the two new faces together.", "The slab's two sides differ, so its energy and stress are their means, and any pair of numbers is in the order of the terminations.", "The slab is bare and stoichiometric. A learned potential (PET-OMat) chose its cut and starting positions, from which r²SCAN relaxed it, with its middle held. A reconstruction may have been missed, and no other thickness was tried.", "The remaining notes are on the crystal's structure and ground state.", "r²SCAN puts the magnetic metals Cr, Fe and Co too low in energy beside many of their compounds, so one that has been made can seem unstable, most of all where that element is among its competing phases."], "values": {"mean_surface_energy_J_per_m2": 0.95, "work_function_eV": [4.56, 4.0], "mean_tensile_surface_stress_averaged_over_directions_N_per_m": 0.6, "outer_atoms_move_out_from_slab_middle_A": [{"Si": 0.12}, {"Mg": -0.01, "Si": -0.04}]}, "structure": {"cell": {"a": 6.588, "c": 7.839}, "sites": [["Mg", "3f", 0.4173, 0, 0], ["Fe", "1b", 0, 0, 0.5], ["Al", "3g", 0.3751, 0, 0.5], ["Al", "6i", 0.7507, 0, 0.2784], ["Si", "1a", 0, 0, 0], ["Si", "4h", "1/3", "2/3", 0.2614]], "relaxed_in": "r²SCAN", "starting_structure": "a measured one from the Crystallography Open Database", "slab": {"atoms": 36, "thickness_A": 15.7, "surface_cell": {"a": 6.59, "b": 6.59, "gamma": 120.0}}}, "ground_state": {"method": "r²SCAN", "program": "dft", "energy_above_hull_meV_per_atom": 32, "magnetic_order": "none"}, "run_times": {"this_property": ["The learned potential PET-OMat, first guess at the structure, which DFT may not use (18 atoms): 8 s on 4 vCPUs (AMD EPYC).", "The learned potential PET-OMat, screening and relaxations of candidate slabs, 3 runs (at most 112 atoms): from 85 s (1 face) to 5.0 min (12 faces) on 16 vCPUs (AMD EPYC), summing to 8.7 min.", "r²SCAN relaxation in a fixed cell, 4 runs (cell with vacuum): from 24 s (36 atoms, 36 k-points, 5 steps) to 2.1 min (54 atoms, 24 k-points, 8 steps) on 16 vCPUs (AMD EPYC), summing to 4.8 min.", "r²SCAN single point, 7 runs: from 17 s (18 atoms, 9×9×9 k-mesh) to 2.2 min (54 atoms, 54 k-points, cell with vacuum) on 16 vCPUs (AMD EPYC), summing to 7.5 min.", "Together these used 5.6 vCPU-hours.", "These runs were for 4 cuts of its faces together."]}}